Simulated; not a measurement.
{"step": "Zr(CH3CH(CH2)CH3)F3* → ZrF3* + CH3CH(CH2)CH3*", "abbreviations": {"CH3CH(CH2)CH3": "isobutyl, C4H9"}, "face": "D0₂₃-ZrAl₃(110)", "about": "Part of a network of reactions for the thermal atomic layer deposition of ZrAl3 on itself. The slab was cut from the crystal at rev-vdW-DF2's lattice (a = 4.007, c = 17.296 Å), and is 8.6 Å thick, with its lowest 57% of atoms held and Al outermost. In rev-vdW-DF2 it had the lowest surface energy of 26 endings of 5 low-index faces that aren't polar, each in its smallest cell, at chemical potentials midway between those of the film's equilibria with its two neighbouring solids. In rev-vdW-DF2's tests of this slab with Cl, CO and an adatom, a finer k-mesh than the energies' moved an energy of adsorption by up to 0.03 eV (1.9%), a wider cell (where the site was the same) by 0.01 eV (0.7%), and more held layers by 0.05 eV (3.6%), where the percentages are of those energies' mean size. The film is taken to be this form of the crystal, though it may grow in another, or be amorphous.", "method": "Plane-wave PAW DFT in our DFT code. rev-vdW-DF2 made the structures and vibrations, from starts that learned potentials proposed, and r²SCAN+rVV10, optB88-vdW and RPBE are single points on those structures. optB88-vdW is close kin to rev-vdW-DF2, so their agreement shows little, and RPBE has no dispersion, so it binds large fragments too weakly. A star marks what is adsorbed. Each fragment is alone in its cell on a clean face, where a film that grows is crowded and rough. Energies are electronic, with no zero-point energy unless they say so. The slab is Al66Zr18, with its lowest 48 atoms held, in a cell of 1.47 nm² by 27.5 Å, with a dipole correction. Its k-mesh is 2×2 shifted for structures and 3×3 shifted for energies, which are extrapolated from a Gaussian smearing of 0.2 eV. Each energy had a search for lower electronic states. rev-vdW-DF2's also tested for a magnet, and the other methods have spin only where it found one. Wavenumbers are with the slab held still, so by the reduced mass the stretch of a bond to one of its atoms is too low, by up to about half where that atom is much the lighter. Reactants and products are each at their lowest found, and apart, from runs that aren't among those timed here. Atoms count as bonded within 1.22 times the sum of their covalent radii plus 0.1 Å, and hollows of different stacking aren't told apart.", "search": "The learned potential PET-MAD began 18 scans and 40 guesses with the bonds half made, and refined the lowest, which it also tried at 24 other places. Another learned potential climbed from 32 copies of the lowest tops. DFT tried 2 of the lowest paths, and a lower one may exist. Moves between sites and conformers are taken to be faster than the step. One calculator jumped between all these structures, which is the likely cause of any warning on its trajectory's energy.", "known_errors": ["Against 15 barriers of small molecules on Ru, Rh, Ir and NiAl, derived from measurements (three are those of functionals that match molecular beams, one of them RPBE), the mean absolute error was 0.41 eV (46% of the mean size) in rev-vdW-DF2, 0.50 (55%) in r²SCAN+rVV10, 0.35 (39%) in optB88-vdW and 0.16 (18%) in RPBE. On average rev-vdW-DF2 put the 7 from the gas 0.56 eV (77%) too low, the 5 splittings on the surface 0.29 eV (31%) too low and the 3 recombinations 0.28 eV (22%) too high. In rev-vdW-DF2, 29 differences between them of over 0.2 eV (0.87 on average) were 58% off, and 86% had the right sign. So rev-vdW-DF2 missed our pass mark (0.2 eV and 25%, with differences under 50% off and 85% right in sign). RPBE met it. Trends between faces are barely tested. No measured case had a halogen, a precursor or a large ligand, or was on Mo or a silicide.", "In all 26 whole reactions that were checked against tabulated enthalpies (of metal halides, carbonyls and RuO₄), all four methods put the way from the gaseous precursor to the film too far uphill, by a mean 1.6 to 1.9 eV a molecule (47% to 57% of the mean size). Their spread doesn't show this error, and how it's shared among the steps is unknown.", "A random 162 steps were searched again on PET-MAD alone, about three times as hard and from another seed. In rev-vdW-DF2 its top was over 0.1 eV lower (about 14% of a typical barrier) in 24, and that much higher in 11. Only 10 of the lower ones were converged saddles that lead to the products, and those were at most 0.5 eV lower.", "As a test of the program alone, VASP made r²SCAN+rVV10 single points on the same structures for 1099 steps of smaller fragments without spin. Its barriers differed from our DFT code's by a mean 0.004 eV (0.6% of their mean size), and by at most 0.03."], "outcome": "The top is a saddle that was converged on DFT's forces, with a negative curvature along its mode. DFT relaxations from its two sides gave the structures before and after it. Those could stop at 0.05 eV/Å, so either may be a shelf and no true minimum.", "top_above_the_reactants_eV": {"r²SCAN+rVV10": 1.29, "RPBE": 1.03}, "reaction_energy_eV": {"rev-vdW-DF2": 0.52, "r²SCAN+rVV10": 0.66, "optB88-vdW": 0.51, "RPBE": 0.19, "range": "0.47 eV, 100% of their mean size (0.15 eV without RPBE)", "signs": "agree"}, "rates": {"about": "By transition-state theory, at kT/h over the highest in free energy of the top and the two sides, with no tunnelling, diffusion or count of equivalent paths. Where two fragments meet, a constant is per site, and is to be multiplied by both coverages. The adsorbate's atoms vibrate harmonically on a rigid slab, with imaginary modes and those under 50 cm⁻¹ raised to that, which understates the entropy of what is loosely bound.", "°C": [200, 300, 400], "forward": {"rev-vdW-DF2_zero_point_change_to_the_top_eV": -0.01, "rev-vdW-DF2_prefactor_over_the_top_at_300_°C_per_s": "1.3e+13", "log10_rate_constant_per_s": {"rev-vdW-DF2": [0.4, 2.6, 4.2], "r²SCAN+rVV10": [-0.6, 1.8, 3.5], "optB88-vdW": [0.4, 2.6, 4.2], "RPBE": [2.2, 4.1, 5.5], "range": [2.8, 2.3, 2.0], "range_without_RPBE": [1.0, 0.8, 0.7]}}, "backward": {"rev-vdW-DF2_zero_point_change_to_the_top_eV": 0.02, "rev-vdW-DF2_prefactor_over_the_top_at_300_°C_per_s": "6.1e+11", "log10_rate_constant_per_s": {"rev-vdW-DF2": [4.3, 5.6, 6.5], "r²SCAN+rVV10": [4.8, 6.0, 6.9], "optB88-vdW": [4.2, 5.5, 6.5], "RPBE": [2.7, 4.3, 5.4], "range": [2.1, 1.7, 1.5], "range_without_RPBE": [0.6, 0.5, 0.4]}}}, "in_rev-vdW-DF2": {"apart": {"Zr(CH3CH(CH2)CH3)F3*": "Zr to 4 Al and 1 Zr; C to 1 Al; F to 1 Al (×3)", "ZrF3*": "Zr to 5 Al; F to 1 Al (×2)", "CH3CH(CH2)CH3*": "C to 1 Al"}, "along_the_path": {"before": {"eV_against_the_top_on_the_structures_mesh": -0.73, "parting_Zr1–C2_Å": 2.58, "bonded": "Zr to 5 Al; C to 1 Al; F to 1 Al (×2)"}, "top": {"eV_against_the_top_on_the_structures_mesh": 0.0, "parting_Zr1–C2_Å": 2.73, "bonded": "Zr to 4 Al and 1 Zr; C to 1 Al; F to 1 Al (×2)"}, "after": {"eV_against_the_top_on_the_structures_mesh": -0.58, "parting_Zr1–C2_Å": 4.7, "bonded": "Zr to 4 Al and 1 Zr; C to 1 Al; F to 1 Al (×2)"}}, "at_the_top": {"bonds_to_the_slab_Å": {"Zr1–Al(s)": [2.76, 2.97, 2.99, 3.28], "Zr1–Zr(s)": [3.44], "C2–Al(s)": [2.11], "F16–Al(s)": [1.82], "F17–Al(s)": [1.88]}, "own_bonds_Å": {"Zr1–C2": 2.73, "Zr1–H4": 2.2, "C2–C5": 1.55, "C5–C7": 1.53, "C5–C11": 1.53, "Zr1–F15": 1.92, "Zr1–F16": 2.15, "Zr1–F17": 2.13}, "bader_charge_e": -1.33, "bader_charges_e": {"Zr1": 1.81, "C2": -0.67, "C5": 0.08, "C7": 0.02, "C11": 0.02, "F15": -0.67, "F16": -0.87, "F17": -0.89}, "work_function_eV": {"clean": 4.21, "with_it": 4.27}, "d_band_centre_of_the_bonded_atoms_when_clean_eV": 1.24, "largest_move_of_a_slab_atom_Å": 0.31, "wavenumbers_cm-1": "35i 15 35 59 82 98 114 137 153 164 186 223 242 250 305 318 330 381 397 418 435 509 534 599 803 903 924 940 975 1053 1135 1150 1160 1298 1311 1348 1369 1393 1430 1439 1449 1455 2608 2909 2919 2921 2933 2983 2989 2997 3002", "structure_Å": "Zr1 0.00 0.00 1.51; C2 2.53 0.76 2.23; H3 3.00 1.75 2.22; H4 1.53 1.09 2.66; C5 3.22 -0.16 3.27; H6 3.22 -1.20 2.88; C7 2.48 -0.16 4.61; H8 2.45 0.85 5.03; H9 1.45 -0.52 4.49; H10 2.98 -0.82 5.33; C11 4.68 0.26 3.45; H12 5.20 -0.41 4.15; H13 5.24 0.24 2.50; H14 4.75 1.29 3.85; F15 -1.06 -0.86 2.86; F16 1.20 -1.76 1.82; F17 -1.53 1.48 1.65; Zr(s) -1.33 -1.26 -1.41; Al(s) 0.63 0.79 -1.31; Al(s) 1.15 -2.02 0.02; Al(s) 2.98 0.39 0.20; Al(s) -2.01 1.40 -0.16"}}, "run_times": ["a search for a fragment's poses with the learned potential PET-MAD (101 atoms): 845 s on 16 vCPUs (Intel Xeon).", "a search for a step's saddles with the learned potential PET-MAD (101 atoms): 2,904 s on 16 vCPUs (AMD EPYC).", "rev-vdW-DF2 search for a saddle and its ends in our DFT code, with the learned potential PET-MAD choosing the steps, 3 runs (101 atoms): 696 to 1,523 s each on 16 vCPUs (AMD EPYC, Intel Xeon).", "rev-vdW-DF2 relaxation of a slab in our DFT code (84 atoms): 34 s on 16 vCPUs (Intel Xeon).", "rev-vdW-DF2 single point on a slab in our DFT code, with a search for lower electronic states, 3 runs (84 to 101 atoms): 20 to 585 s each on 16 vCPUs (AMD EPYC, Intel Xeon).", "r²SCAN+rVV10 single point on a slab in our DFT code, with a search for lower electronic states, 2 runs (84 to 101 atoms): 112 to 119 s each on 16 vCPUs (AMD EPYC).", "optB88-vdW single point on a slab in our DFT code, with a search for lower electronic states, 2 runs (84 to 101 atoms): 47 to 71 s each on 16 vCPUs (AMD EPYC).", "RPBE single point on a slab in our DFT code, with a search for lower electronic states, 2 runs (84 to 101 atoms): 30 to 44 s each on 16 vCPUs (AMD EPYC).", "searches for saddles and their ends with a learned potential, and not DFT (101 atoms): 49 s on one shared H100.", "rev-vdW-DF2 relaxation of a held top in our DFT code, with the learned potential PET-MAD choosing the steps (101 atoms): 85 s on 16 vCPUs (Intel Xeon).", "rev-vdW-DF2 force constants of an adsorbate by finite differences in our DFT code, 3 runs (101 atoms): 337 to 699 s each on 16 vCPUs (AMD EPYC)."]}